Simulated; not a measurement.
{"formula": "Pd2Zn3", "space_group": "R-3m", "property": "orbital make-up of the electronic states", "method": {"name": "r²SCAN, with Löwdin's projections of the states", "program": "our DFT code", "known_error": "In our tests on 61 crystals, our DFT code and VASP agreed within 0.05 eV on a centre and 1 point on a share nine times in ten, but another choice of orbitals often changes a share by 10 to 60% of itself, and typically moves a centre by 0.1 eV, or by 0.3 for an early metal's d and 0.7 for a metal's p."}, "notes": ["Our DFT code projects the states on free atoms' orbitals, made orthogonal by Löwdin's method, and our own script averages over energy, so counts and shares are approximate.", "A shell's centre is the mean energy of the middle 80% of its filled states, over all its element's atoms, and its marks are the means around their 10% and 90% points. Its count includes its share of the bonds, so a formally empty shell has one too.", "In our tests against measurement (in arXiv:1505.05245 and arXiv:2007.11150), r²SCAN put the d states of Zn and Cd 1.6 to 3.2 eV too high.", "Energies are from the Fermi level, and states are counted down to −12 eV, or −17 for Zn 3d. A shell may have gaps between its marks, so its centre is a mean and needn't be a level. Weight in a distant band can pull a mark far out, and the centre too.", "Densities of states are of both spins, and are converged to about 5%, except beside narrow peaks and in dips. Those at the Fermi level are averaged over about 0.1 eV, so beside a steep edge they take in its tail."], "caution": "Some of these results are doubtful; see the notes after them.", "values": {"filled_shells": {"Pd 4d": {"electrons_per_atom": 9.6, "centre_eV": -3.23, "lower_mark_eV": -5.4, "upper_mark_eV": -1.8}, "Zn 3d": {"electrons_per_atom": 10.0, "centre_eV": -7.51, "lower_mark_eV": -8.0, "upper_mark_eV": -6.8}}, "states_at_the_fermi_level_per_eV_per_atom": 0.18, "mean_states_per_eV_per_atom_in_ranges_from_the_fermi_level": {"−1.5 to 0 eV": 0.32, "−0.3 to 0 eV": 0.21, "0 to 0.3 eV": 0.17, "0 to 1.5 eV": 0.25}, "shares_at_the_fermi_level_percent": {"Pd 4d": 24, "Zn 3d": 2, "the rest": 74}, "states_at_the_fermi_level_per_eV_per_atom_of_its_element": {"Pd 4d": 0.11, "Zn 3d": 0.005}}, "structure": {"cell": {"a": 4.199, "c": 13.798}, "sites": [["Pd", "6c", 0, 0, 0.3977], ["Zn", "3a", 0, 0, 0], ["Zn", "6c", 0, 0, 0.2012]], "relaxed_in": "r²SCAN", "starting_structure": "a calculated one from the Alexandria database"}, "ground_state": {"method": "r²SCAN", "program": "our DFT code", "energy_above_hull_meV_per_atom": 41, "magnetic_order": "none"}, "notes_on_the_results": {"notes": ["Within 1.5 eV of the Fermi level the density of states, per eV and atom and averaged over about 0.1 eV, is highest (0.58) at the lower end of that range. Within 1.5 eV of the Fermi level it is lowest (0.17) at +0.25 eV.", "The rest of the states lies in shells that aren't named, such as most elements' outer s, or in no orbital, as between the atoms. At the Fermi level it is so large that the named shells are a poor description. Most metals' empty p shells aren't projected on, so their neighbours' counts and shares take in part of that weight.", "The remaining notes are on the crystal's structure and ground state.", "The crystal's relaxation began in space group C2/m with 5 atoms in the primitive cell, and ended within 0.03 Å of the higher symmetry of space group R-3m."]}, "run_times": {"this_property": ["Our DFT code, r²SCAN single point with density of states (5 atoms, 11×11×11 k-mesh, 20×20×20 k-mesh for the density of states): 27 s on 16 vCPUs (AMD EPYC)."]}}